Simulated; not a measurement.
{"series": "Ions by the loss of CO from Ir(SiH3)(CO)ₙ, in the gas", "what_changes": "the number of CO ligands, n", "about": "These values are gathered from the members' own records, and the series may have further members that aren't given here. A pair of members is compared in the methods that have both. The methods disagree on it if two put it in opposite orders, each by more than any stated margin, and it's otherwise too close to tell if one is within that margin. Signs are counted likewise. A percentage is null where the mean size is within the margin. Agreement between methods doesn't show that they're right.", "quantities": [{"quantity": "the threshold at 0 K of dissociative ionisation, in eV", "methods_and_checks": ["A threshold is the least energy that an electron has to bring for the parts at rest, with no barrier or resonance calculated, and a negative one means that the step gives out energy. Single points in PySCF, in a triple-zeta basis with diffuse functions (quadruple zeta for CCSD(T)), on ωB97X-D3(BJ) structures, with a shared spin–orbit shift and, unless the value is vertical, zero-point energy. A member may never have been made. Each ion has the lowest form that any start reached. Other isomers weren't searched for, and may lie lower. The check that follows covers only the members that are marked as within it. On 16 measured thresholds of dissociative ionisation (of halomethanes, three hydrides and three carbonyls), ωB97M-V is off by a mean of 0.25 eV (2.1%), which passes the limit of 3% that was set beforehand, as do its trends."], "members": [{"member": "e⁻ + Ir(SiH3)(CO) → Ir(SiH3)⁺ (rearranged) + CO + 2 e⁻", "note": "Ir(SiH3)⁺ has 1 stretched or broken Si–H bond (2.39 Å) and 1 new Ir–H contact at a bonding distance (1.55 Å). So this value isn't comparable with an intact ion's. ωB97M-V is 0.35 eV from CCSD(T) for this value, so the main value is unsure.", "ωB97M-V": 9.25, "PBE0-D3(BJ)": 9.76, "r²SCAN-D4": 9.95, "B2GP-PLYP-D3(BJ)": 9.83, "CCSD(T)": 9.6}, {"member": "e⁻ + Ir(SiH3)(CO)2 → Ir(SiH3)(CO)⁺ (rearranged) + CO + 2 e⁻", "note": "Ir(SiH3)(CO)⁺ has 1 new Ir–H contact at a bonding distance (1.74 Å). So this value isn't comparable with an intact ion's. ωB97M-V is 0.37 eV from CCSD(T) for this value, so the main value is unsure.", "ωB97M-V": 9.3, "PBE0-D3(BJ)": 9.8, "r²SCAN-D4": 10.02, "B2GP-PLYP-D3(BJ)": 9.92, "CCSD(T)": 9.67}, {"member": "e⁻ + Ir(SiH3)(CO)3 → Ir(SiH3)(CO)2⁺ + CO + 2 e⁻", "ωB97M-V": 9.52, "PBE0-D3(BJ)": 9.93, "r²SCAN-D4": 10.08, "B2GP-PLYP-D3(BJ)": 9.94, "CCSD(T)": 9.69}, {"member": "e⁻ + Ir(SiH3)(CO)4 → Ir(SiH3)(CO)3⁺ + CO + 2 e⁻", "note": "ωB97M-V lies 0.31 eV outside the other functionals' range for this value, so the main value is unsure. In smaller compounds of transition metals where it did so, CCSD(T) usually lay towards the others.", "ωB97M-V": 9.34, "PBE0-D3(BJ)": 9.65, "r²SCAN-D4": 9.76, "B2GP-PLYP-D3(BJ)": 9.69}], "agreement": {"margin": 0.05, "all methods": {"on_each_member's_sign": {"agree": 4, "disagree": 0}, "on_each_pair's_order": {"agree": 2, "disagree": 1, "too_close_to_tell": 3}}, "PBE0-D3(BJ) against ωB97M-V": {"on_each_member's_sign": {"agree": 4, "disagree": 0}, "on_each_pair's_order": {"agree": 3, "disagree": 1, "too_close_to_tell": 2}, "mean_difference": 0.433, "mean_absolute_difference_as_percent_of_the_mean_size": 4.6, "mean_absolute_difference_in_changes_between_members_as_percent_of_their_mean_size": 81.2}, "r²SCAN-D4 against ωB97M-V": {"on_each_member's_sign": {"agree": 4, "disagree": 0}, "on_each_pair's_order": {"agree": 3, "disagree": 1, "too_close_to_tell": 2}, "mean_difference": 0.6, "mean_absolute_difference_as_percent_of_the_mean_size": 6.4, "mean_absolute_difference_in_changes_between_members_as_percent_of_their_mean_size": 122.4}, "B2GP-PLYP-D3(BJ) against ωB97M-V": {"on_each_member's_sign": {"agree": 4, "disagree": 0}, "on_each_pair's_order": {"agree": 2, "disagree": 1, "too_close_to_tell": 3}, "mean_difference": 0.492, "mean_absolute_difference_as_percent_of_the_mean_size": 5.3, "mean_absolute_difference_in_changes_between_members_as_percent_of_their_mean_size": 114.1}, "CCSD(T) against ωB97M-V": {"on_each_member's_sign": {"agree": 3, "disagree": 0}, "on_each_pair's_order": {"agree": 1, "disagree": 0, "too_close_to_tell": 2}, "mean_difference": 0.297, "mean_absolute_difference_as_percent_of_the_mean_size": 3.2, "mean_absolute_difference_in_changes_between_members_as_percent_of_their_mean_size": 74.1}}}, {"quantity": "the threshold at 0 K of dissociative attachment, with the electron on what remains, in eV", "methods_and_checks": ["A threshold is the least energy that an electron has to bring for the parts at rest, with no barrier or resonance calculated, and a negative one means that the step gives out energy. Single points in PySCF, in a triple-zeta basis with diffuse functions (quadruple zeta for CCSD(T)), on ωB97X-D3(BJ) structures, with a shared spin–orbit shift and, unless the value is vertical, zero-point energy. A member may never have been made. Each ion has the lowest form that any start reached. Other isomers weren't searched for, and may lie lower. Thresholds of attachment aren't checked against measurements."], "members": [{"member": "e⁻ + Ir(SiH3)(CO) → Ir(SiH3)⁻ + CO", "ωB97M-V": 0.39, "PBE0-D3(BJ)": 0.81, "r²SCAN-D4": 0.94, "B2GP-PLYP-D3(BJ)": 0.87, "CCSD(T)": 0.47}, {"member": "e⁻ + Ir(SiH3)(CO)2 → Ir(SiH3)(CO)⁻ + CO", "note": "The spin–orbit shift, which is only rough for a transition metal's ions, is 0.31 eV for this value.", "ωB97M-V": -0.24, "PBE0-D3(BJ)": 0.13, "r²SCAN-D4": 0.28, "B2GP-PLYP-D3(BJ)": 0.16, "CCSD(T)": -0.1}, {"member": "e⁻ + Ir(SiH3)(CO)3 → Ir(SiH3)(CO)2⁻ + CO", "ωB97M-V": -0.1, "PBE0-D3(BJ)": -0.04, "r²SCAN-D4": -0.14, "B2GP-PLYP-D3(BJ)": -0.1, "CCSD(T)": -0.21}, {"member": "e⁻ + Ir(SiH3)(CO)4 → Ir(SiH3)(CO)3⁻ + CO", "ωB97M-V": -0.77, "PBE0-D3(BJ)": -0.73, "r²SCAN-D4": -0.84, "B2GP-PLYP-D3(BJ)": -0.74}], "agreement": {"margin": 0.05, "all methods": {"on_each_member's_sign": {"agree": 2, "disagree": 1, "too_close_to_tell": 1}, "on_each_pair's_order": {"agree": 5, "disagree": 1}}, "PBE0-D3(BJ) against ωB97M-V": {"on_each_member's_sign": {"agree": 2, "disagree": 1, "too_close_to_tell": 1}, "on_each_pair's_order": {"agree": 5, "disagree": 1}, "mean_difference": 0.223, "mean_absolute_difference_as_percent_of_the_mean_size": 59.3, "mean_absolute_difference_in_changes_between_members_as_percent_of_their_mean_size": 40.1}, "r²SCAN-D4 against ωB97M-V": {"on_each_member's_sign": {"agree": 3, "disagree": 1}, "on_each_pair's_order": {"agree": 5, "disagree": 1}, "mean_difference": 0.24, "mean_absolute_difference_as_percent_of_the_mean_size": 78.7, "mean_absolute_difference_in_changes_between_members_as_percent_of_their_mean_size": 66.9}, "B2GP-PLYP-D3(BJ) against ωB97M-V": {"on_each_member's_sign": {"agree": 3, "disagree": 1}, "on_each_pair's_order": {"agree": 5, "disagree": 1}, "mean_difference": 0.228, "mean_absolute_difference_as_percent_of_the_mean_size": 60.7, "mean_absolute_difference_in_changes_between_members_as_percent_of_their_mean_size": 50.0}, "CCSD(T) against ωB97M-V": {"on_each_member's_sign": {"agree": 3, "disagree": 0}, "on_each_pair's_order": {"agree": 2, "disagree": 1}, "mean_difference": 0.0367, "mean_absolute_difference_as_percent_of_the_mean_size": 45.2, "mean_absolute_difference_in_changes_between_members_as_percent_of_their_mean_size": 39.7}}}]}